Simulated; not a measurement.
{"formula": "CdFe2I2Br6", "space_group": "P-3", "property": "Bader charges", "method": {"name": "r²SCAN+U+rVV10 (U = 2.5 eV on Fe), with Bader's analysis of the density", "program": "our DFT code", "known_error": "In our tests on over 100 crystals, our DFT code's and VASP's mean charges of an element differed by 0.01 e in the median, and by about 0.3 e at most, in perchlorates, where our DFT code's match a calculation with all the electrons."}, "notes": ["A Bader charge is not an oxidation state: in a salt it's usually smaller, and in an alloy it also counts how the atoms share the space.", "Our own script averages the atoms' charges, and gives any maximum of the density on a bond between two like atoms of a non-metal or metalloid to those atoms.", "The values leave out spin–orbit coupling.", "The remaining notes are on the crystal's structure and ground state.", "In our tests on five chlorides and bromides, the gap in r²SCAN with a U was up to 1.5 eV too narrow.", "r²SCAN+U+rVV10 can choose the wrong magnetic order, or give one to a crystal that really has none."], "structure": {"cell": {"a": 6.735, "c": 9.867}, "sites": [["Cd", "1a", 0, 0, 0], ["Fe", "2d", "1/3", "2/3", 0.2372], ["I", "2d", "1/3", "2/3", 0.4885], ["Br", "6g", -0.0093, 0.3311, 0.1636]], "relaxed_in": "r²SCAN+U+rVV10 (U = 2.5 eV on Fe)", "starting_structure": "a calculated one from the Alexandria database"}, "values": {"mean_charges_e": {"Cd": 1.11, "Fe": 1.32, "I": -0.29, "Br": -0.53}, "mean_basin_volumes_Å3": {"Cd": 17.2, "Fe": 13.2, "I": 48.8, "Br": 36.7}}, "ground_state": {"method": "r²SCAN+U+rVV10", "program": "our DFT code", "energy_above_hull_meV_per_atom": 150, "magnetic_order": "antiferromagnetic"}, "notes_on_the_results": {"notes": ["The basins leave out 7% of the cell, where the density is under 0.001 electrons per bohr³."]}, "run_times": {"this_property": ["Our DFT code, r²SCAN+U+rVV10 single point with Bader charges (11 atoms, 150 k-points, spin-polarised): 25 s on 16 vCPUs (AMD EPYC)."]}}